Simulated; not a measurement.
{"formula": "Ge3(PO4)F3", "space_group": "P1", "property": "surface energy and band edges", "of": {"face": "(1 -1 1)", "terminations": ["O (out of OF), with GeOF at 0.98 Å beneath it as cut", "F (out of OF), with O at 0.85 Å beneath it as cut"]}, "method": {"name": "r²SCAN on a slab, with HSE06 for the band edges that are marked so", "program": "dft", "known_error": "In our tests on ten faces, ionisation energies were on average 0.4 eV off in HSE06 and 0.8 in r²SCAN, and up to 1.1 and 1.7 too low (MgO), and seven faces' affinities 0.3 and 0.4 eV off on average, and up to 0.9 and 1.2; the surface energy is untested."}, "notes": ["The cut parts groups that share a corner in the crystal, and leaves the bridging O on only one of them. Such a face may bond again in a way that wasn't found, and lie much lower.", "The cut shares one plane's atoms unevenly between the two sides, and a face that ends in a whole plane can have very different values.", "The cut breaks 3.7 Ge–O (1.87 to 1.99 Å) bonds per nm², for the two new faces together.", "The slab's two sides differ, so its energy and stress are their means, and any pair of numbers is in the order of the terminations.", "The slab is bare and stoichiometric. A learned potential (PET-OMat) chose its cut and starting positions, from which r²SCAN relaxed it, with its middle held. A reconstruction may have been missed.", "The remaining notes are on the crystal's structure and ground state.", "The gap in r²SCAN is typically 20 to 30% too narrow, by our tests."], "caution": "Some of these results are doubtful; see the notes after them.", "structure": {"cell": {"a": 4.625, "b": 6.728, "c": 6.973, "alpha": 113.21, "beta": 104.53, "gamma": 102.87}, "sites": [["Ge", "1a", 0, 0, 0], ["Ge", "1a", 0.0281, 0.4015, 0.6592], ["Ge", "1a", 0.7539, 0.6857, 0.3051], ["P", "1a", 0.4536, -0.0039, 0.6116], ["O", "1a", 0.0987, 0.9638, 0.5747], ["O", "1a", 0.4508, 0.788, 0.4095], ["O", "1a", 0.6089, 0.9953, 0.8337], ["O", "1a", 0.6142, 0.2257, 0.62], ["F", "1a", 0.2047, 0.4433, 0.9397], ["F", "1a", 0.76, 0.8808, 0.1537], ["F", "1a", 0.8916, 0.6817, 0.7885]], "relaxed_in": "r²SCAN", "starting_structure": "a calculated one from the Alexandria database", "slab": {"atoms": 66, "thickness_A": 20.2, "surface_cell": {"a": 7.27, "b": 7.54, "gamma": 77.6}}}, "values": {"mean_surface_energy_J_per_m2": 0.28, "ionisation_energy_eV": [7.38, 7.53], "electron_affinity_eV": [2.8, 2.94], "ionisation_energy_hse06_eV": [7.87, 7.89], "electron_affinity_hse06_eV": [2.54, 2.56], "mean_tensile_surface_stress_averaged_over_directions_N_per_m": 0.3, "outer_atoms_move_out_from_slab_middle_A": [{"O": -0.25}, {"F": -0.29}]}, "ground_state": {"method": "r²SCAN", "program": "dft", "energy_above_hull_meV_per_atom": 16, "magnetic_order": "none"}, "notes_on_the_results": {"notes": ["Relaxing moves Ge atoms by up to 1.2 Å, so the values are of a face that has rearranged, and may no longer end as it was cut."]}, "run_times": {"this_property": ["The learned potential PET-OMat, first guess at the structure, which DFT may not use (11 atoms): 14 s on 4 vCPUs (AMD EPYC).", "The learned potential PET-OMat, screening and relaxations of candidate slabs, 5 runs (at most 128 atoms): from 2.8 min (1 face) to 10 min (13 faces) on 16 vCPUs (AMD EPYC), summing to 22 min.", "r²SCAN single point, 20 runs: from 8 s (22 atoms, 45 k-points) to 5.1 min (66 atoms, 60 k-points, cell with vacuum) on 16 vCPUs, summing to 20 min.", "r²SCAN single point, 5 runs (11 atoms): from 12 s (75 k-points) to 27 s (72 k-points) on 4 vCPUs, summing to 87 s.", "r²SCAN relaxation in a fixed cell, 2 runs (9 k-points, cell with vacuum, 9 steps): 38 s (44 atoms) and 73 s (66 atoms) on 16 vCPUs (AMD EPYC).", "r²SCAN single point with band energies (66 atoms, 9 k-points, bands at 20 k-points, cell with vacuum): 66 s on 16 vCPUs (AMD EPYC).", "r²SCAN single point with band energies, 2 runs (11 atoms, bands at 1 k-point): 10 s (36 k-points) and 10 s (45 k-points) on 4 vCPUs (AMD EPYC).", "HSE06 single point with band energies (11 atoms, 36 k-points, bands at 7 k-points): 13 s on 16 vCPUs (AMD EPYC).", "HSE06 single point (44 atoms, 4 k-points, cell with vacuum): 53 s on 16 vCPUs (Intel Xeon).", "Together these used 12 vCPU-hours.", "These runs were for 7 cuts of its faces together."]}}